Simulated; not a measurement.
{"formula": "Tl2HgGe2Cl6", "space_group": "P-1", "property": "Bader charges", "method": {"name": "r²SCAN+rVV10, with Bader's analysis of the density", "program": "our DFT code", "known_error": "In our tests on over 100 crystals, our DFT code's and VASP's mean charges of an element differed by 0.01 e in the median, and by about 0.3 e at most, in perchlorates, where our DFT code's match a calculation with all the electrons."}, "notes": ["A Bader charge is not an oxidation state: in a salt it's usually smaller, and in an alloy it also counts how the atoms share the space.", "Our own script averages the atoms' charges, and gives any maximum of the density on a bond between two like atoms of a non-metal or metalloid to those atoms.", "The values leave out spin–orbit coupling.", "The remaining notes are on the crystal's structure and ground state.", "Without spin–orbit coupling, the gap in r²SCAN+rVV10 of a halide of Tl or Pb is typically about 10% too narrow.", "With spin–orbit coupling a gap in r²SCAN+rVV10 is usually too narrow, so it needn't be nearer the real one than the gap without."], "caution": "The crystal's structure or ground state is in some doubt; see the notes after the results.", "values": {"mean_charges_e": {"Tl": 0.75, "Hg": 0.02, "Ge": 1.12, "Cl": -0.62}, "mean_basin_volumes_Å3": {"Tl": 32.0, "Hg": 33.9, "Ge": 18.8, "Cl": 30.3}}, "structure": {"cell": {"a": 6.25, "b": 7.346, "c": 7.303, "alpha": 75.96, "beta": 79.38, "gamma": 83.63}, "sites": [["Tl", "2i", 0.0754, 0.7524, 0.6625], ["Hg", "1a", 0, 0, 0], ["Ge", "2i", 0.389, 0.7273, 0.1077], ["Cl", "2i", 0.2413, 0.3979, 0.9164], ["Cl", "2i", 0.2747, 0.4932, 0.3801], ["Cl", "2i", 0.4322, 0.9459, 0.2822]], "relaxed_in": "r²SCAN+rVV10", "starting_structure": "a calculated one from the Alexandria database"}, "ground_state": {"method": "r²SCAN+rVV10", "program": "our DFT code", "energy_above_hull_meV_per_atom": 70, "magnetic_order": "none"}, "notes_on_the_results": {"notes": ["The remaining notes are on the crystal's structure and ground state.", "The crystal's relaxation moved far from the starting structure."]}, "run_times": {"this_property": ["Our DFT code, r²SCAN+rVV10 single point with Bader charges (11 atoms, 140 k-points): 14 s on 16 vCPUs (Intel Xeon)."]}}